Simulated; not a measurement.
{"formula": "ZnCl2", "space_group": "I-42d", "property": "lattice thermal conductivity", "of": {"temperature_K": 300}, "method": {"name": "the phonons' Boltzmann equation with three-phonon, four-phonon and isotope scattering, and wave-like tunnelling between branches, on forces from r²SCAN+rVV10", "program": "The DFT code, phono3py 4.13 and FourPhonon 1.3, with our own scripts for the force constants", "known_error": "In our test of r²SCAN near 300 K on 44 crystals that are bonded in three dimensions, it lay typically 13% above single crystals' measured values and 50% above polycrystals', and one in ten was off by a factor of 2."}, "notes": ["The conductivity is a mean over directions, for the perfect lattice as it is at 0 K, whether or not that survives to this temperature.", "The force constants were fitted to the forces in 156 randomly displaced supercells, with Born charges found by perturbation theory with r²SCAN.", "The strongest bonds set the cubic forces' share, which says little of a loosely held atom.", "The carriers' medians are weighted by the heat that each mode carries, and that of the free path needn't be the product of the other two. These medians follow whichever modes still carry the heat, so more scattering can raise them.", "Branches are counted from the lowest at each wavevector.", "The phonons' mesh has 2,366 wavevectors, and a listed mode's share of the heat is that of all its equivalent wavevectors together. The modes nearest Γ also stand for the longer waves that the mesh misses, so their shares, and those of the lowest frequencies, depend on the mesh. The four-phonon rates are sampled at random, so the lifetime and share of a mode that is scattered mostly that way can be far off.", "Tunnelling between branches is in the conductivity, and is left out of the shares of the heat and of the medians.", "Wavevectors q are in the reciprocal axes of the conventional cell.", "The remaining notes are on the crystal's structure and ground state.", "The gap of a halide in r²SCAN+rVV10 is typically 25 to 35% too narrow, by our tests."], "values": {"conductivity_W_per_m_K": 1.2, "conductivity_by_axis_W_per_m_K": {"a": 0.95, "b": 0.95, "c": 1.6}, "isotopically_pure_conductivity_W_per_m_K": 1.2, "conductivity_in_100_nm_grains_W_per_m_K": 0.99, "conductivity_by_axis_within_one_100_nm_grain_W_per_m_K": {"a": 0.8, "b": 0.8, "c": 1.4}, "frequency_below_which_heat_is_carried_in_100_nm_grains_cm-1": {"50%": 40, "90%": 98}, "percent_of_heat_by_the_lowest_three_branches_in_100_nm_grains": 78, "lattice_thermal_diffusivity_mm2_per_s": 0.73, "isochoric_heat_capacity_MJ_per_m3_K": 1.6, "heat_carriers": {"median_free_path_nm": 10, "median_speed_km_per_s": 1.6, "median_lifetime_ps": 5.4, "percent_of_heat_capacity_that_carries_half_the_heat": 2.0}, "frequency_below_which_heat_is_carried_cm-1": {"50%": 37, "90%": 95}, "percent_of_heat_by_frequency_cm-1": {"0 to 20": 23, "20 to 40": 35, "40 to 60": 20, "60 to 80": 8, "80 to 100": 7, "100 to 120": 4, "over 120": 4}, "percent_of_heat_by_branch": {"1": 31, "2": 25, "3": 26, "4": 4, "5": 1, "6": 2, "7 to 18": 11}, "modes_that_carry_the_most_heat": [{"branch": 3, "at": "q = (1/13, 0, 0)", "equivalent_wavevectors": 4, "frequency_cm-1": 13, "speed_km_per_s": 2.7, "lifetime_ps": 41, "percent_of_heat": 2.5}, {"branch": 3, "at": "q = (0, 0, 1/7)", "equivalent_wavevectors": 2, "frequency_cm-1": 16, "speed_km_per_s": 3.3, "lifetime_ps": 44, "percent_of_heat": 2.0}, {"branch": 3, "at": "q = (1/13, 0, 1/7)", "equivalent_wavevectors": 8, "frequency_cm-1": 23, "speed_km_per_s": 3.3, "lifetime_ps": 12, "percent_of_heat": 2.0}, {"branch": 2, "at": "q = (1/13, 0, 0)", "equivalent_wavevectors": 4, "frequency_cm-1": 10, "speed_km_per_s": 2.0, "lifetime_ps": 48, "percent_of_heat": 1.7}, {"branch": 2, "at": "q = (1/13, 0, 1/7)", "equivalent_wavevectors": 8, "frequency_cm-1": 14, "speed_km_per_s": 2.1, "lifetime_ps": 21, "percent_of_heat": 1.3}, {"branch": 1, "at": "q = (1/13, 0, 1/7)", "equivalent_wavevectors": 8, "frequency_cm-1": 8, "speed_km_per_s": 1.2, "lifetime_ps": 57, "percent_of_heat": 1.3}, {"branch": 3, "at": "q = (1/13, 1/13, 0)", "equivalent_wavevectors": 4, "frequency_cm-1": 19, "speed_km_per_s": 2.7, "lifetime_ps": 21, "percent_of_heat": 1.1}, {"branch": 1, "at": "q = (1/13, 0, 0)", "equivalent_wavevectors": 4, "frequency_cm-1": 7, "speed_km_per_s": 1.6, "lifetime_ps": 51, "percent_of_heat": 1.1}], "heat_capacity_weighted_anharmonic_linewidth_percent_of_frequency": 2.7, "that_linewidth_without_four_phonon_scattering_percent": 1.5, "cubic_forces_at_classical_thermal_displacements_percent_of_harmonic": 24, "four_phonon_percent_of_heat_carrying_phonons_scattering": 21, "tunnelling_percent_of_conductivity": 9}, "structure": {"cell": {"a": 5.287, "c": 10.303}, "sites": [["Zn", "4a", 0, 0, 0], ["Cl", "8d", 0.2503, 0.25, 0.125]], "relaxed_in": "r²SCAN+rVV10", "starting_structure": "a calculated one from the Materials Project"}, "ground_state": {"method": "r²SCAN+rVV10", "program": "dft", "energy_above_hull_meV_per_atom": 0, "magnetic_order": "none"}, "notes_on_the_results": {"notes": ["The conductivity would be 31% higher without four-phonon scattering, and 1% lower in the relaxation-time approximation.", "Our own correction for the longest sound waves, which phono3py's mesh samples poorly, gives 7% of the conductivity.", "The grains' walls are taken to scatter every phonon. The conductivity in grains includes 0.11 W/(m K) of tunnelling, which was calculated again with the walls' scattering added to the modes' widths. The values by axis within one grain include tunnelling.", "Tunnelling isn't calculated again for the mean values without four-phonon scattering and with one isotope of each element, but is held at 0.10 W/(m K).", "By the fitted force constants, the lowest optical mode at Γ is 81 cm⁻¹, with 85% of its kinetic energy on Cl and 15% on Zn; and the lowest mode of the waves that double the cell, at q = (1/2, 0, 1/2), is 38 cm⁻¹, with 58% of its kinetic energy on Zn and 42% on Cl. Under 40 cm⁻¹ the fit can be off by tens of cm⁻¹, and can hide a weak instability. A mode can be low because its atoms are heavy, so these shares needn't show which atom is held most loosely.", "A separate calculation of its harmonic spectrum, by frozen waves, found no imaginary mode at its own wavevectors."]}, "run_times": {"this_property": ["Drawing of randomly displaced supercells: 1 s on 4 vCPUs (AMD EPYC).", "r²SCAN+rVV10 single point, 158 runs: from 6 s (18 atoms, 4 k-points) to 23 s (30 atoms, 2×2×2 k-mesh) on 4 vCPUs (AMD EPYC), summing to 34 min.", "r²SCAN+rVV10 single point, 2 runs (30 atoms, 12 k-points): 10 s each on 16 vCPUs (AMD EPYC).", "r²SCAN DFPT permittivity and Born charges with their ground state (6 atoms, 75 k-points, further k-points of its own for the field's response): 12 s on 4 vCPUs (AMD EPYC).", "phono3py and FourPhonon, phonon Boltzmann transport with three-phonon scattering and randomly sampled four-phonon processes, after a fit of force constants to given forces (6 atoms, 2,366 three-phonon q-points): 3.8 min on 16 vCPUs (AMD EPYC).", "Together these used 3.4 vCPU-hours."]}}